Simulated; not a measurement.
{"formula": "TaVO4", "space_group": "C2/m", "property": "magnetic ordering temperature, exchange couplings and magnons", "method": {"name": "r²SCAN+U (U = 1 eV on V) fit to collinear orders' energies, with a classical Monte Carlo", "program": "The DFT code and UppASD 6.0.2", "known_error": "On oxides and fluorides with a U it was mostly too low, and came within a quarter of the measured ordering temperature for 7 of 9 in our first test but only 1 of 11 in a second, where it gave 0.1 to 2 times the measured one, and it was far too high for a ferromagnetic iodide."}, "notes": ["These values belong to the calculated collinear order, which may well not be the real one, and another order would have others.", "The couplings are from the energies of collinear orders, with the relaxed crystal held. 19 runs were made, in cells of up to 24 atoms. The k-meshes have 36 to 72 points.", "The model leaves out anisotropy, which can hold a collinear order against a small gain.", "The Curie–Weiss temperature is much rougher than an ordering temperature, and can have the wrong sign where couplings compete.", "A coupling's neighbours are the number of such pairs that an atom of its first site has, on average.", "With the same couplings, quantum spins S would have mean-field and Curie–Weiss temperatures (S + 1)/S times as large as these classical ones.", "With a U the couplings and magnons may still be too strong. Classical spins order too low, which can hide that in the temperature.", "The values leave out spin–orbit coupling.", "The remaining notes are on the crystal's structure and ground state.", "In our tests on oxides, the gap in r²SCAN with a U missed measured ones by 0.5 eV on average, and was about as often too wide as too narrow.", "r²SCAN+U can choose the wrong magnetic order, or give one to a crystal that really has none."], "caution": "Some of these results are doubtful; see the notes after them.", "structure": {"cell": {"a": 12.602, "b": 3.835, "c": 6.67, "beta": 107.69}, "sites": [["Ta", "4i", 0.1034, 0, 0.224], ["V", "4i", 0.1994, 0, 0.8089], ["O", "4i", 0.0541, 0, 0.8663], ["O", "4i", 0.1397, 0, 0.5094], ["O", "4i", 0.255, 0, 0.1427], ["O", "4i", 0.3657, 0, 0.7973]], "relaxed_in": "r²SCAN+U (U = 1 eV on V)", "starting_structure": "a calculated one from the Alexandria database"}, "values": {"neel_temperature_K": null, "mean_field_temperature_K": null, "curie_weiss_temperature_K": -1.8, "model_keeps_the_order": false, "magnon_bandwidth_meV": null, "mean_spins_with_what_they_induce_μB": {"V": 2.0}, "chief_couplings": [{"pair": "V–V", "distance_Å": 3.13, "neighbours": 2, "spins": "half opposed", "J_meV": -0.47}, {"pair": "V–V", "distance_Å": 3.84, "neighbours": 2, "spins": "opposed", "J_meV": -1.42}, {"pair": "V–V", "distance_Å": 5.05, "neighbours": 2, "spins": "half opposed", "J_meV": 1.04}, {"pair": "V–V", "distance_Å": 5.45, "neighbours": 1, "spins": "parallel", "J_meV": 0.32}, {"pair": "V–V", "distance_Å": 6.29, "neighbours": 1, "spins": "parallel", "J_meV": 0.3}, {"pair": "V–V", "distance_Å": 6.59, "neighbours": 4, "spins": "half opposed", "J_meV": 0.08}, {"pair": "V–V", "distance_Å": 6.67, "neighbours": 2, "spins": "parallel", "J_meV": 0.18}, {"pair": "V–V", "distance_Å": 6.67, "neighbours": 2, "spins": "opposed", "J_meV": -0.02}]}, "ground_state": {"method": "r²SCAN+U", "program": "dft", "energy_above_hull_meV_per_atom": 19, "magnetic_order": "antiferromagnetic", "kind_of_order_is_decided_in_this_method": false}, "notes_on_the_results": {"notes": ["They are fitted to E = −Σ J e·e over pairs of unit vectors, so a positive J favours parallel spins. There are 9 couplings, out to 7.2 Å, which take in those of longer bonds. Of the couplings, 1 is too small to tell from none, and taken as none. The fit has no separate term for one bond within that reach. The fit misses the energies by 0.02 meV per spin, where those energies span 5.2 meV per spin.", "All of one atom's couplings add up to: V +3.88 meV. In such a sum each counts as positive where it favours this order. In the model, parallel spins lie 2.2 meV per spin above this order, with the structure held.", "Cooled in UppASD, the model ends in a spiral or canted state, 0.04 meV per spin below this order. That gain is 2.2% of the cooled state's energy. In that state the V–V pairs at 5.05 Å that are opposed in this order have a mean cosine of +0.14, and the V–V pairs at 5.05 Å that are parallel in this order have a mean cosine of +0.12.", "In a classical Monte Carlo (UppASD) the cooled state orders at 7.2 K, against 15 K in mean field. Since that state isn't the collinear order that was calculated, neither of its temperatures is given as a value.", "The remaining notes are on the crystal's structure and ground state.", "The crystal lies 19 meV per atom above another structure of this formula, one from the Materials Project in space group I4_1md."]}, "run_times": {"this_property": ["r²SCAN+U single point, 17 runs (24 atoms, 36 k-points, spin-polarised): 6 to 20 s each on 16 vCPUs (AMD EPYC), summing to 3.0 min.", "r²SCAN+U single point, 2 runs (12 atoms, 72 k-points, spin-polarised): 14 to 22 s each on 4 vCPUs (AMD EPYC).", "UppASD, classical Heisenberg Monte Carlo temperature scan with the model's ground state (4 spins and 32 couplings per cell, supercells of some thousands of spins): 33 s on 16 vCPUs (Intel Xeon).", "Together these used 60 vCPU-minutes."]}}